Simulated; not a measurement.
{"formula": "RbNiThS3", "space_group": "Cmcm", "property": "magnetic ordering temperature, exchange couplings and magnons", "method": {"name": "r²SCAN+rVV10 fit to collinear orders' energies, with a classical Monte Carlo", "program": "The DFT code and UppASD 6.0.2", "known_error": "On insulators in our tests, it came within a quarter of the measured ordering temperature for 8 of 17, and was mostly too high."}, "notes": ["The couplings are from the energies of collinear orders, with the relaxed crystal held. 14 runs were made, in cells of up to 24 atoms. The k-meshes have 32 to 80 points.", "The Curie–Weiss temperature is much rougher than an ordering temperature, and can have the wrong sign where couplings compete.", "A coupling's neighbours are the number of such pairs that an atom of its first site has, on average.", "With the same couplings, quantum spins S would have mean-field and Curie–Weiss temperatures (S + 1)/S times as large as these classical ones.", "For Cr, Mn, Fe and Ni, r²SCAN's couplings are about 1.2 to 2.2 times too strong (judging by Alaei et al., arXiv:2504.15764). Classical spins order too low, which partly hides that in the temperature.", "The values leave out spin–orbit coupling.", "The remaining notes are on the crystal's structure and ground state.", "r²SCAN's large moments can open a gap in a chalcogenide or pnictide of Fe, Co or Ni that is really a metal, as FeSe is, though a real gap may also be over twice as wide.", "r²SCAN+rVV10 can choose the wrong magnetic order, or give one to a crystal that really has none."], "caution": "Some of these results are doubtful; see the notes after them.", "structure": {"cell": {"a": 4.088, "b": 13.955, "c": 10.697}, "sites": [["Rb", "4c", 0, 0.2606, 0.25], ["Ni", "4c", 0, 0.5356, 0.25], ["Th", "4a", 0, 0, 0], ["S", "4c", 0, 0.9509, 0.25], ["S", "8f", 0, 0.3751, 0.5684]], "relaxed_in": "r²SCAN+rVV10", "starting_structure": "a calculated one from the Open Quantum Materials Database"}, "values": {"neel_temperature_K": null, "mean_field_temperature_K": 29, "curie_weiss_temperature_K": -23, "model_keeps_the_order": true, "magnon_bandwidth_meV": 15, "fastest_magnon_speed_km_per_s": 9.3, "mean_spins_with_what_they_induce_μB": {"Ni": 1.0}, "chief_couplings": [{"pair": "Ni–Ni", "distance_Å": 4.09, "neighbours": 2, "spins": "opposed", "J_meV": -3.77}, {"pair": "Ni–Ni", "distance_Å": 5.44, "neighbours": 2, "spins": "opposed", "J_meV": 0.37}, {"pair": "Ni–Ni", "distance_Å": 6.8, "neighbours": 4, "spins": "parallel", "J_meV": 0.2}, {"pair": "Ni–Ni", "distance_Å": 8.28, "neighbours": 4, "spins": "half opposed", "J_meV": 0.01}]}, "ground_state": {"method": "r²SCAN+rVV10", "program": "dft", "energy_above_hull_meV_per_atom": 30, "magnetic_order": "antiferromagnetic"}, "notes_on_the_results": {"notes": ["They are fitted to E = −Σ J e·e over pairs of unit vectors, so a positive J favours parallel spins. There are 5 couplings, out to 8.3 Å, which take in those of longer bonds. Of the couplings, 1 is too small to tell from none, and taken as none. The fit has no separate term for one bond within that reach, at 8.18 Å, so its coupling is either missing or taken in by others. The fit misses the energies by 0.02 meV per spin, where those energies span 8.4 meV per spin.", "All of one atom's couplings add up to: Ni +7.60 meV. In such a sum each counts as positive where it favours this order. In the model, parallel spins lie 6.8 meV per spin above this order, with the structure held.", "In the model this order is stable against every small turn, so no spiral, canting or other order lies lower.", "In a classical Monte Carlo (UppASD) it orders at 3.1 K, against 29 K in mean field. In two directions or three the order has next to no stiffness against a slow twist, since its couplings are weak there, or cancel. The Monte Carlo's figure then rests on what little holds the order together, and on the shape of the sample that was simulated, so it isn't given as a value. Whether and where the real crystal orders would also depend on quantum fluctuations and on the anisotropy, which is left out.", "The magnons are from linear spin-wave theory without anisotropy. The long waves' speed in the slowest direction couldn't be settled."]}, "run_times": {"this_property": ["r²SCAN+rVV10 single point, 12 runs (24 atoms, spin-polarised): from 13 s to 48 s (both of those: 40 k-points) on 16 vCPUs, summing to 5.5 min.", "r²SCAN+rVV10 single point, 2 runs (12 atoms, 80 k-points, spin-polarised): 46 to 70 s each on 4 vCPUs (Intel Xeon).", "UppASD, classical Heisenberg Monte Carlo temperature scan with the model's ground state and spin waves (4 spins and 24 couplings per cell, supercells of some thousands of spins): 22 s on 16 vCPUs (AMD EPYC).", "Together these used 1.7 vCPU-hours."]}}